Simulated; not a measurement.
{"step": "BHBr2* → BHBr* + Br*", "face": "Mo(111)", "about": "Part of a network of reactions for the thermal atomic layer deposition of Mo on itself. The slab was cut from the crystal at rev-vdW-DF2's lattice (a = 3.149 Å), and is 9.7 Å thick, with its lowest 50% of atoms held. In rev-vdW-DF2 its surface energy is 8% above that of the lowest face that was tried, (110). In rev-vdW-DF2's tests of this slab with Cl, CO and an adatom, a finer k-mesh than the energies' moved an energy of adsorption by up to 0.03 eV (1.5%), a wider cell (where the site was the same) by 0.010 eV (0.6%), and more held layers by 0.06 eV (3.7%), where the percentages are of those energies' mean size.", "method": "Plane-wave PAW DFT in our DFT code. rev-vdW-DF2 made the structures and vibrations, from starts that learned potentials proposed, and r²SCAN+rVV10, optB88-vdW and RPBE are single points on those structures. optB88-vdW is close kin to rev-vdW-DF2, so their agreement shows little, and RPBE has no dispersion, so it binds large fragments too weakly. A star marks what is adsorbed. Each fragment is alone in its cell on a clean face, where a film that grows is crowded and rough. Energies are electronic, with no zero-point energy unless they say so. The slab is Mo84, with its lowest 42 atoms held, in a cell of 1.20 nm² by 25 Å, with a dipole correction. Its k-mesh is 2×2 shifted for structures and 3×3 shifted for energies, which are extrapolated from a Gaussian smearing of 0.2 eV. Each energy had a search for lower electronic states. rev-vdW-DF2's also tested for a magnet, and the other methods have spin only where it found one. Wavenumbers are with the slab held still, so by the reduced mass the stretch of a bond to one of its atoms is too low, by up to about half where that atom is much the lighter. Reactants and products are each at their lowest found, and apart, from runs that aren't among those timed here. Free molecules and solids were relaxed in rev-vdW-DF2 too, in cells and meshes of their own, and each method has one cutoff for them and the slab. Atoms count as bonded within 1.22 times the sum of their covalent radii plus 0.1 Å, and hollows of different stacking aren't told apart.", "search": "The learned potential PET-MAD began 18 scans and 40 guesses with the bonds half made, and refined the lowest, which it also tried at 24 other places. Another learned potential climbed from 32 copies of the lowest tops. DFT tried 2 of the lowest paths, and a lower one may exist. Moves between sites and conformers are taken to be faster than the step. One calculator jumped between all these structures, which is the likely cause of any warning on its trajectory's energy.", "known_errors": ["Against 15 barriers of small molecules on Ru, Rh, Ir and NiAl, derived from measurements (three are those of functionals that match molecular beams, one of them RPBE), the mean absolute error was 0.41 eV (46% of the mean size) in rev-vdW-DF2, 0.50 (55%) in r²SCAN+rVV10, 0.35 (39%) in optB88-vdW and 0.16 (18%) in RPBE. On average rev-vdW-DF2 put the 7 from the gas 0.56 eV (77%) too low, the 5 splittings on the surface 0.29 eV (31%) too low and the 3 recombinations 0.28 eV (22%) too high. In rev-vdW-DF2, 29 differences between them of over 0.2 eV (0.87 on average) were 58% off, and 86% had the right sign. So rev-vdW-DF2 missed our pass mark (0.2 eV and 25%, with differences under 50% off and 85% right in sign). RPBE met it. Trends between faces are barely tested. No measured case had a halogen, a precursor or a large ligand, or was on Mo or a silicide.", "A random 162 steps were searched again on PET-MAD alone, about three times as hard and from another seed. In rev-vdW-DF2 its top was over 0.1 eV lower (about 14% of a typical barrier) in 24, and that much higher in 11. Only 10 of the lower ones were converged saddles that lead to the products, and those were at most 0.5 eV lower.", "As a test of the program alone, VASP made r²SCAN+rVV10 single points on the same structures for 1099 steps of smaller fragments without spin. Its barriers differed from our DFT code's by a mean 0.004 eV (0.6% of their mean size), and by at most 0.03."], "outcome": "The top is a saddle that was converged on DFT's forces, with a negative curvature along its mode. DFT relaxations from its two sides gave the structures before and after it. Those could stop at 0.05 eV/Å, so either may be a shelf and no true minimum.", "top_above_the_reactants_eV": {"rev-vdW-DF2": 0.05, "r²SCAN+rVV10": 0.05, "optB88-vdW": 0.06, "RPBE": 0.08, "range": "0.03 eV, of values near zero (0.01 eV without RPBE)"}, "top_above_the_free_molecule_eV": {"rev-vdW-DF2": -2.85, "r²SCAN+rVV10": -3.16, "optB88-vdW": -2.84, "RPBE": -1.89, "range": "1.27 eV, 47% of their mean size (0.32 eV without RPBE)", "signs": "agree"}, "rates": {"about": "By transition-state theory, at kT/h over the highest in free energy of the top and the two sides, with no tunnelling, diffusion or count of equivalent paths. Where two fragments meet, a constant is per site, and is to be multiplied by both coverages. The adsorbate's atoms vibrate harmonically on a rigid slab, with imaginary modes and those under 50 cm⁻¹ raised to that, which understates the entropy of what is loosely bound.", "°C": [200, 300, 400], "forward": {"rev-vdW-DF2_zero_point_change_to_the_top_eV": -0.02, "rev-vdW-DF2_prefactor_over_the_top_at_300_°C_per_s": "5.1e+12", "log10_rate_constant_per_s": {"rev-vdW-DF2": [12.4, 12.4, 12.5], "r²SCAN+rVV10": [12.3, 12.4, 12.5], "optB88-vdW": [12.2, 12.3, 12.4], "RPBE": [12.0, 12.1, 12.2], "range": [0.4, 0.3, 0.3], "range_without_RPBE": [0.2, 0.1, 0.1]}}, "from_the_gas": {"about": "Of an ideal gas that is trapped at every collision, and then either leaves or takes this step, on 15 sites a nm².", "collisions_per_site_and_s_at_10_Pa": [6200.0, 5600.0, 5200.0], "log10_chance_per_collision": {"rev-vdW-DF2": [0.0, 0.0, 0.0], "r²SCAN+rVV10": [0.0, 0.0, 0.0], "optB88-vdW": [0.0, 0.0, 0.0], "RPBE": [0.0, 0.0, 0.0], "range": [0.0, 0.0, 0.0], "range_without_RPBE": [0.0, 0.0, 0.0]}}}, "in_rev-vdW-DF2": {"apart": {"BHBr2*": "Br to 1 Mo (×2); B to 2 Mo; H to 1 Mo", "Br*": "Br to 3 Mo"}, "along_the_path": {"before": {"eV_against_the_top_on_the_structures_mesh": -0.04, "parting_Br1–B2_Å": 2.15, "bonded": "Br to 1 Mo (×2); B to 2 Mo; H to 1 Mo"}, "top": {"eV_against_the_top_on_the_structures_mesh": 0.0, "parting_Br1–B2_Å": 2.45, "bonded": "Br to 1 Mo (×2); B to 3 Mo; H to 1 Mo"}, "after": {"eV_against_the_top_on_the_structures_mesh": -1.76, "parting_Br1–B2_Å": 4.83, "bonded": "Br to 1 Mo; B to 4 Mo; H to 1 Mo; Br to 3 Mo"}}, "at_the_top": {"bonds_to_the_slab_Å": {"Br1–Mo(s)": [2.6], "B2–Mo(s)": [2.21, 2.46, 2.67], "H3–Mo(s)": [2.02], "Br4–Mo(s)": [2.64]}, "own_bonds_Å": {"Br1–B2": 2.45, "B2–H3": 1.26, "B2–Br4": 2.11}, "bader_charge_e": -1.0, "bader_charges_e": {"Br1": -0.47, "B2": 0.51, "H3": -0.57, "Br4": -0.46}, "work_function_eV": {"clean": 4.27, "with_it": 4.45}, "d_band_centre_of_the_bonded_atoms_when_clean_eV": -0.12, "largest_move_of_a_slab_atom_Å": 0.1, "wavenumbers_cm-1": "187i 29 46 63 102 145 161 391 493 654 1165 2054", "structure_Å": "Br1 0.00 0.00 2.34; B2 -1.36 -1.75 1.30; H3 -2.47 -1.42 1.81; Br4 -0.85 -3.39 2.52; Mo(s) 1.01 0.79 0.09; Mo(s) -0.65 -1.18 -0.72; Mo(s) 0.15 -3.59 0.09; Mo(s) -3.23 -0.70 0.09"}}, "notes": ["BHBr* has no energy, as it relaxed to BH* + Br*.", "Past the top further bonds part, to give BH* + 2 Br*, so the path doesn't end at the equation's products, and any backward rate follows only from detailed balance.", "No barrier was sought between the gas and its adsorbed state."], "run_times": ["a search for a fragment's poses with the learned potential PET-MAD (88 atoms): 617 s on 16 vCPUs (AMD EPYC).", "a search for a step's saddles with the learned potential PET-MAD (88 atoms): 920 s on 16 vCPUs (AMD EPYC).", "rev-vdW-DF2 search for a saddle and its ends in our DFT code, with the learned potential PET-MAD choosing the steps (88 atoms): 1,592 s on 16 vCPUs (AMD EPYC).", "rev-vdW-DF2 relaxation of a slab in our DFT code (84 atoms): 71 s on 16 vCPUs (Intel Xeon).", "rev-vdW-DF2 single point on a slab in our DFT code, with a search for lower electronic states, 3 runs (84 to 88 atoms): 55 to 1,147 s each on 16 vCPUs (AMD EPYC, Intel Xeon).", "r²SCAN+rVV10 single point on a slab in our DFT code, with a search for lower electronic states, 2 runs (84 to 88 atoms): 183 to 333 s each on 16 vCPUs (AMD EPYC).", "optB88-vdW single point on a slab in our DFT code, with a search for lower electronic states, 2 runs (84 to 88 atoms): 81 to 92 s each on 16 vCPUs (AMD EPYC, Intel Xeon).", "RPBE single point on a slab in our DFT code, with a search for lower electronic states, 2 runs (84 to 88 atoms): 118 to 168 s each on 16 vCPUs (Intel Xeon).", "searches for saddles and their ends with a learned potential, and not DFT (88 atoms): 29 s on one shared H100.", "rev-vdW-DF2 force constants of an adsorbate by finite differences in our DFT code (88 atoms): 851 s on 16 vCPUs (Intel Xeon)."]}